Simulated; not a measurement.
{"formula": "RbTi2(PO4)3", "space_group": "R-3c", "property": "the elastic constants, and the bulk, shear and Young's moduli", "method": {"name": "small strains, starting from the crystal as relaxed in r²SCAN+D3", "program": "our DFT code", "run_in": "r²SCAN+D3", "as_run": ["Our DFT code strained the relaxed crystal, in r²SCAN+D3."], "by_quantity": ["bulk modulus: r²SCAN+D3, Hill's mean"], "in_general": "The cell is strained slightly along each independent direction, its atoms are relaxed, and the elastic constants are read from the stresses, in the ground state's own method and magnetic order. The moduli are Hill's means for a dense polycrystal at 0 K. They say how a perfect crystal gives at first, and nothing of when it yields or breaks. Our DFT code, VASP or ABINIT gives the forces and stresses, and our own scripts fit the constants to them. Outside our DFT code they also relax the atoms, and they correct VASP's stress for its cutoff."}, "notes": ["Our DFT code strained the relaxed crystal, in r²SCAN+D3."], "values": {"bulk_modulus_in_GPa": 128, "shear_modulus_in_GPa": 62, "Young's_modulus_in_GPa": 160}, "structure": {"cell": {"a": 8.306, "c": 23.634}, "sites": [["Rb", "6b", 0, 0, 0], ["Ti", "12c", 0, 0, 0.1511], ["P", "18e", 0.2791, 0, 0.25], ["O", "36f", 0.0316, 0.2011, 0.8978], ["O", "36f", 0.0673, 0.2128, 0.1996]], "relaxed_in": "r²SCAN+D3", "starting_structure": "a measured one from the Crystallography Open Database"}, "notes_on_the_results": {"notes": ["Elastic constants in GPa (atoms relaxed under strains of about 1%, x along a and y in the plane of a and b): C₁₁ = 178, C₁₂ = 73.0, C₁₃ = 111, C₃₃ = 244, C₄₄ = 87.1, C₁₄ = −12.8.", "A polycrystal, by Hill's mean: bulk modulus 128 GPa, shear modulus 62.1 GPa, Young's modulus 160 GPa, Poisson's ratio 0.29."]}, "run_times": {"this_calculation": ["Our DFT code, r²SCAN+D3 relaxation in a fixed cell for the elastic constants, 5 runs (36 atoms, 50 k-points): from 9 s (3 steps) to 27 s (6 steps) on 16 vCPUs (AMD EPYC), summing to 1.8 min."]}}